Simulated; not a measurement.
{"formula": "MgTi2Ta", "space_group": "P4/mmm", "property": "optical response and colour of a metal", "method": {"name": "r²SCAN", "program": "dft", "known_error": "In our tests on 21 metals, its reflectance near 633 nm missed the measured one by 4 percentage points in the median, but by 19 to 28 in copper, TiN and AuAl₂, and in an earlier test by 38 in VN."}, "notes": ["The spectrum is that of independent particles, without local fields or spin–orbit coupling. The free electrons' damping isn't calculated, but taken as 0.1 eV. The transitions between bands are smeared by 0.1 eV, and their lifetimes, which would smooth peaks and dips, are left out.", "A reflectance is a flat surface's at normal incidence, and the colour is that of its mirror reflection in daylight. They and ε are means over polarisations. The film is free-standing and has that mean ε, and the sunlight is AM1.5G. The sphere is far smaller than the wavelength, and a value for a range is a mean over photon energy.", "These are the figures of the magnetic order that is given, and can change much with that order. The plasma energy and colour can be far off if the moments are false.", "The lowest plasmon is taken as the first energy at which ε₁ rises through zero with an ε₂ under 2, or under 5 if that zero is sharp. The strongest peak of energy loss can lie far higher. Over 8 eV ε₁ often grazes zero, so the plasmon can be many eV wide, and another zero could have counted. Its energy hasn't been tested against measurement."], "caution": "The crystal's structure or ground state is in some doubt; see the notes after the results.", "values": {"unscreened_plasma_energy_of_free_electrons_eV": 3.08, "least_unscreened_plasma_energy_over_polarisations_eV": 2.84, "polarisation_of_plasmon_and_onset": "across c", "lowest_plasmon_eV": 14.21, "interband_onset_eV": null, "reflectance_percent": {"450 nm": 49, "550 nm": 54, "633 nm": 59, "650 nm": 59}, "permittivity_at_633_nm": {"ε1": -3.7, "ε2": 22}, "interband_ε2": {"0.5 eV": 70, "0.75 eV": 46, "1 eV": 27, "1.25 eV": 28, "1.5 eV": 26, "2 eV": 21, "3 eV": 13, "5 eV": 7.8}, "plasmonic_quality_−ε1/ε2_at_633_nm": 0.16, "colour_CIELAB": {"L*": 79, "a*": 2, "b*": 6, "C*": 6}, "sunlight_absorbed_by_an_opaque_piece_percent": 42, "daylight_through_a_10_nm_film_percent": 25, "width_of_hyperbolic_range_eV": 0.0, "absorption_of_a_small_sphere_in_water_um2_per_um3": {"400 to 700 nm": 16, "700 to 1350 nm": 5.0}, "mean_interband_ε2_from_800_to_2500_nm": 36}, "structure": {"cell": {"a": 3.294, "c": 6.902}, "sites": [["Mg", "1a", 0, 0, 0], ["Ti", "2h", 0.5, 0.5, 0.2785], ["Ta", "1b", 0, 0, 0.5]], "relaxed_in": "r²SCAN", "starting_structure": "a calculated one from the Alexandria database"}, "ground_state": {"method": "r²SCAN", "program": "dft", "energy_above_hull_meV_per_atom": 116, "magnetic_order": "antiferromagnetic"}, "notes_on_the_results": {"notes": ["The free electrons' plasma energy is 3.08 eV (3.2 across c and 2.8 along c). The plasmon is given for light polarised across c, where the crystal conducts best. That polarisation's ε₁ first rises through zero at 1.25 eV, but with an ε₂ of 28 that is too damped to count as a plasmon. The lowest zero that is sharp, or has little loss, is the plasmon at 14.21 eV.", "For light polarised across c, the ε₂ of the transitions between bands is already over 1 at 0.3 eV, the lowest energy that is looked at, so no onset is given. A clear window, in which it stays under 1 just above the plasmon, is looked for only where the plasmon lies under 5 eV.", "The absorption of a small sphere of it in water has no strong, clear peak between 0.5 and 5 eV, but rises to 64 μm² per μm³ by 5 eV. The sphere's plasmon needs ε₁ near −3.5 and a small ε₂.", "From 2.85 eV to 3.30 eV, ε₁ is negative for one polarisation and positive for another, and that is the widest of several such stretches. But to count as hyperbolic it has to be larger in size than ε₂ in both, and no such range is 0.05 eV wide. Within that stretch it comes nearest at 3.00 eV, where ε is −2.6 + 13i across c and 3.7 + 12i along c.", "The remaining notes are on the crystal's structure and ground state.", "Started from a learned potential's guess instead, DFT relaxes the crystal into another form, with space group P4/mmm and 18.71 Å³ per atom, which is 11 meV per atom lower, and which the energy above the hull doesn't count.", "DFT often gives a metal weak moments that the real one lacks, so this one's may not be real."]}, "run_times": {"this_property": ["r²SCAN single point with independent-particle optics (8 atoms, 1,372 k-points, 122 bands, k·p interpolation between the k-points, spin-polarised): 39 s on 16 vCPUs (AMD EPYC)."]}}